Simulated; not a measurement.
{"material": "amorphous Si₅₈Mg₄₂ oxynitride with 26% N", "family": "silicate glasses and oxynitrides", "design": {"base": "Si", "second": "Mg", "second_percent": 42, "third": null, "third_percent": 0, "fourth": null, "fourth_percent": 0, "nitrogen": 26}, "nominal_atomic_percent": {"Mg": 17.51, "N": 15.16, "O": 43.14, "Si": 24.18}, "method": "One cell of this glass, which learned potentials quenched from the melt and DFT then relaxed. One cell's values scatter about the glass's. Springs kept the hot anions from pairing. So fast a quench leaves more disorder than a real glass has, and the composition may really crystallise or unmix. VASP then calculated the cells in r²SCAN+rVV10 at one k-point, without spin. A learned potential proposes how the ions follow a strain or a field, and directions in which it slides are pinned. That can leave one cell's modulus a fifth too high. The moduli are Voigt's averages, an upper bound. Neighbours are counted within 1.32 times the cation's usual distance to its three nearest anions, and their means are over the cations. The mean bond length averages each kind of bond's median. The formation energy is from the elements' crystals and molecules, with no correction. The electrons' responses are plain r²SCAN's. The spectrum is of independent electrons on a finer mesh, with the empty bands raised by HSE06's shift. Tauc's line is fitted where α is 30,000 to 200,000 per cm, and no gap is given where it ends well below the cells' lowest transitions. The index is at 633 nm, from ε∞ in a finite field, with that spectrum's dispersion.", "check_against_measurements": {"summary": "Against measurements on dense films and bulk glasses of oxides and oxynitrides, this method's mean error, and its root-mean-square error in a change, were: density 1% low and 5% (45 cases); Young's modulus 18% low and 21% (29 cases); index 1% high and 3% (34 cases); dielectric constant κ 3% low and 37% (76 cases); Tauc gap 13% low and 23% (31 cases, and 1 with no value). Over amorphous materials of all sorts, they were 1% high and 2% for 50 bond lengths, and 1% high and 13% for 53 coordination numbers. No formation energy or thermal conductivity was compared.", "properties": {"density": {"bar": "met", "least_change_taken_as_resolved": "12%"}, "Young's modulus": {"bar": "missed, with an error in a change of 21% (23% among films), against a bar of 11% and 64% for predicting no change", "least_change_taken_as_resolved": "26%"}, "refractive index": {"bar": "missed, with an error in a change of 4.1% among films, against a bar of 3.5% and 19% for predicting no change", "least_change_taken_as_resolved": "7%"}, "dielectric constant κ": {"bar": "missed, with an error in a change of 37% (45% among films), against a bar of 15% and 90% for predicting no change", "least_change_taken_as_resolved": "45%"}, "Tauc gap": {"bar": "missed, with an error in a change of 23%, against a bar of 9% and 39% for predicting no change", "least_change_taken_as_resolved": "26%"}, "mean bond length": {"bar": "missed, with an error in a change of 2.7% among films, against a bar of 2% and 22% for predicting no change", "least_change_taken_as_resolved": "4%"}, "mean coordination number": {"bar": "missed, with an error in a change of 13% (15% among films), against a bar of 10% and 69% for predicting no change", "least_change_taken_as_resolved": "17%"}}}, "atoms_in_the_cell": {"Mg": 17, "N": 14, "O": 42, "Si": 23}, "density_g_per_cm3": 2.915, "youngs_modulus_gpa": 133.983, "mean_coordination": 4.375, "mean_bond_length_angstrom": 1.852, "formation_energy_ev_per_atom": -2.491, "static_dielectric_constant": 7.656, "refractive_index": 1.711, "tauc_gap_ev": 5.512, "bulk_modulus_gpa": 101.274, "shear_modulus_gpa": 52.358, "electronic_dielectric_constant": 2.874, "hse06_gap_between_levels_at_gamma_ev": 4.652, "failures": [], "structure_from_the_learned_potential": {"cubic_cell_side_angstrom": 10.361, "positions_angstrom": {"Mg": [[0.42, 5.135, 7.497], [7.938, 0.727, 7.49], [5.278, 0.512, 10.262], [8.763, 0.837, 2.964], [3.277, 4.543, 5.296], [6.763, 5.375, 6.913], [8.458, 7.471, 7.868], [10.103, 9.596, 5.559], [2.832, 10.14, 5.527], [0.986, 7.403, 0.11], [2.169, 8.203, 7.503], [6.823, 7.165, 2.79], [9.745, 1.477, 10.215], [2.593, 0.075, 9.306], [4.843, 8.145, 8.618], [8.543, 4.74, 2.109], [2.151, 5.794, 2.405]], "N": [[9.498, 3.518, 9.963], [3.737, 4.583, 2.416], [7.124, 8.085, 0.951], [4.081, 4.078, 8.871], [5.181, 2.616, 3.549], [8.766, 6.615, 3.351], [5.699, 3.279, 0.89], [5.414, 5.753, 0.294], [7.682, 7.085, 5.952], [2.447, 2.937, 4.331], [8.831, 8.894, 9.249], [10.016, 0.76, 8.19], [3.529, 9.834, 7.51], [1.028, 0.931, 5.722]], "O": [[2.529, 6.027, 4.395], [3.48, 6.869, 8.193], [0.076, 6.327, 5.537], [3.081, 1.876, 1.958], [9.827, 8.169, 1.269], [4.42, 0.082, 4.188], [1.874, 8.394, 5.509], [10.328, 8.456, 7.187], [0.781, 1.144, 2.967], [5.849, 0.599, 1.819], [1.288, 8.937, 9.212], [2.675, 7.266, 1.142], [9.453, 9.328, 3.668], [6.518, 8.625, 4.033], [2.493, 9.712, 1.974], [3.764, 1.584, 9.752], [6.581, 7.094, 8.721], [6.124, 0.352, 8.457], [8.65, 0.18, 1.041], [8.179, 9.74, 6.08], [4.781, 8.583, 2.386], [8.073, 5.679, 0.156], [5.178, 1.386, 6.244], [2.024, 2.192, 8.041], [6.507, 5.271, 2.693], [8.79, 5.436, 7.957], [1.176, 0.876, 0.339], [4.823, 5.182, 6.542], [7.899, 2.272, 6.305], [0.714, 5.746, 9.43], [7.834, 2.574, 2.396], [1.864, 3.524, 10.285], [4.116, 9.192, 10.267], [0.393, 5.005, 1.602], [2.289, 4.907, 7.001], [0.915, 7.47, 3.259], [10.296, 3.221, 6.831], [5.767, 9.029, 6.526], [6.839, 4.1, 8.817], [6.763, 0.618, 4.04], [8.414, 4.659, 5.369], [9.857, 2.69, 4.369]], "Si": [[5.254, 4.827, 1.776], [5.068, 0.041, 7.234], [1.401, 7.05, 4.762], [3.529, 3.027, 3.02], [5.626, 9.811, 3.161], [3.521, 8.615, 1.333], [7.086, 8.648, 5.613], [2.935, 2.86, 9.265], [3.68, 5.329, 7.721], [0.692, 1.739, 7.222], [9.033, 3.17, 5.71], [5.497, 4.201, 9.816], [0.532, 4.448, 0.077], [6.772, 6.765, 10.325], [10.216, 9.427, 8.501], [1.046, 2.019, 4.374], [6.26, 2.276, 2.167], [8.389, 4.586, 9.3], [5.445, 1.375, 4.657], [9.754, 7.932, 2.896], [8.501, 8.991, 0.518], [8.816, 6.235, 4.996], [1.874, 0.831, 1.765]]}}, "structure_relaxed_by_dft": {"cubic_cell_side_angstrom": 10.316, "positions_angstrom": {"Mg": [[0.41, 5.117, 7.446], [7.899, 0.722, 7.482], [5.267, 0.509, 10.235], [8.75, 0.85, 2.957], [3.287, 4.523, 5.272], [6.723, 5.394, 6.923], [8.446, 7.443, 7.816], [10.069, 9.547, 5.536], [2.828, 10.098, 5.51], [0.977, 7.365, 0.107], [2.158, 8.16, 7.474], [6.766, 7.141, 2.775], [9.711, 1.47, 10.176], [2.589, 0.064, 9.278], [4.836, 8.118, 8.569], [8.502, 4.711, 2.113], [2.126, 5.761, 2.394]], "N": [[9.469, 3.495, 9.898], [3.707, 4.56, 2.393], [7.072, 8.057, 0.941], [4.063, 4.053, 8.818], [5.164, 2.619, 3.541], [8.72, 6.584, 3.322], [5.671, 3.253, 0.885], [5.391, 5.721, 0.277], [7.643, 7.057, 5.918], [2.423, 2.934, 4.309], [8.782, 8.854, 9.203], [9.981, 0.757, 8.154], [3.506, 9.786, 7.487], [1.027, 0.922, 5.697]], "O": [[2.543, 6.003, 4.373], [3.463, 6.845, 8.178], [0.072, 6.294, 5.505], [3.09, 1.842, 1.957], [9.779, 8.138, 1.254], [4.402, 0.094, 4.189], [1.866, 8.366, 5.479], [10.298, 8.406, 7.159], [0.764, 1.139, 2.941], [5.832, 0.586, 1.824], [1.286, 8.891, 9.186], [2.663, 7.211, 1.127], [9.414, 9.288, 3.659], [6.504, 8.603, 4.014], [2.467, 9.646, 1.982], [3.759, 1.568, 9.707], [6.56, 7.044, 8.652], [6.104, 0.347, 8.439], [8.607, 0.194, 1.034], [8.161, 9.698, 6.08], [4.753, 8.528, 2.402], [8.05, 5.659, 0.15], [5.141, 1.41, 6.24], [2.015, 2.203, 7.997], [6.472, 5.248, 2.682], [8.751, 5.414, 7.904], [1.186, 0.87, 0.323], [4.807, 5.178, 6.513], [7.832, 2.255, 6.287], [0.704, 5.719, 9.38], [7.819, 2.58, 2.376], [1.87, 3.508, 10.26], [4.1, 9.154, 10.233], [0.38, 4.974, 1.603], [2.269, 4.899, 6.959], [0.914, 7.424, 3.232], [10.238, 3.21, 6.786], [5.737, 9.008, 6.492], [6.816, 4.07, 8.77], [6.752, 0.637, 4.04], [8.367, 4.632, 5.32], [9.788, 2.65, 4.34]], "Si": [[5.219, 4.81, 1.761], [5.036, 0.058, 7.217], [1.405, 7.016, 4.737], [3.51, 3.014, 3.007], [5.598, 9.772, 3.158], [3.504, 8.56, 1.333], [7.06, 8.623, 5.594], [2.926, 2.844, 9.224], [3.658, 5.312, 7.689], [0.686, 1.735, 7.186], [8.966, 3.148, 5.678], [5.473, 4.169, 9.765], [0.532, 4.421, 0.075], [6.741, 6.735, 10.268], [10.172, 9.386, 8.473], [1.035, 2.007, 4.354], [6.242, 2.269, 2.17], [8.36, 4.563, 9.252], [5.434, 1.393, 4.656], [9.71, 7.896, 2.878], [8.449, 8.959, 0.511], [8.764, 6.206, 4.963], [1.868, 0.815, 1.757]]}}, "run_times": ["melt and quench on the learned potential PET-MAD-S 1.6, 6 runs (96 to 103 atoms): 4,322 to 7,892 s each on 4 vCPUs (AMD EPYC).", "r²SCAN+rVV10 relaxation in VASP, 6 runs (96 to 103 atoms): 173 to 426 s each on 16 vCPUs (AMD EPYC, Intel Xeon).", "r²SCAN response to a field in VASP, 4 runs (96 to 103 atoms): 540 to 1,153 s each on 16 vCPUs (AMD EPYC, Intel Xeon).", "r²SCAN+rVV10 force constants in VASP, 4 runs (96 to 103 atoms): 315 to 611 s each on 16 vCPUs (AMD EPYC, Intel Xeon).", "r²SCAN+rVV10 elastic constants in VASP, 6 runs (96 to 103 atoms): 496 to 952 s each on 16 vCPUs (AMD EPYC, Intel Xeon).", "HSE06 levels in VASP, 4 runs (96 to 103 atoms): 79 to 124 s each on 16 vCPUs (AMD EPYC, Intel Xeon).", "r²SCAN optical spectrum in VASP, 4 runs (96 to 103 atoms): 239 to 553 s each on 16 vCPUs (AMD EPYC, Intel Xeon)."]}